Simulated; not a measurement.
{"property": "migration barrier, by several methods", "host": "MgO", "host_structure": "rock-salt", "defect": "interstitial Co", "charge": 1, "unpaired_electrons": 2, "definition": "The highest point of the lowest path that was found on which the guest can travel without end in at least one direction, counted from the defect's lowest form (a form is a relaxed local minimum), at a fixed charge and spin. As for diffusion in equilibrium, the path needn't pass through that form, though a guest that starts there has to get out of it first. The guest may take a host atom's site while that atom stays beside it (within 3.3 Å for the lowest form, unless the path has a lower one, and about 4.7 Å on the way, or 0.3 Å more in the larger cell). It leaves out the energy to form the defect, and any trapping at others. That path is r²SCAN's, for travel in all three dimensions. A rough first look in r²SCAN tried the charges +3, +2, +1 and 0. This one was taken as the lowest of those over part of the gap. It needn't be the stable one at a given Fermi level.", "in_every_method": "The structures are r²SCAN's, in fixed supercells on the host's r²SCAN lattice, and the other methods' values are at those. A method shares the doubts of those that it builds on. There is no zero-point, thermal or spin–orbit term, and the two functionals have no added dispersion term. The number of unpaired electrons is held. A charged cell has a uniform background, and no correction, which would nearly cancel in a barrier.", "check_against_measurements": "The only measured barriers of interstitials in oxides were of H, Li and He in TiO₂, SnO₂ and In₂O₃. The methods agreed far better with each other than with those. The search can miss a lower form or path, which no later method would mend, and a measured barrier can include trapping or be along a harder direction.", "methods": [{"method": "r²SCAN", "program": "dft", "how": "Plane-wave PAW DFT, on the host's r²SCAN lattice, with the supercell fixed and all atoms free. Forms were relaxed from many starts and joined by climbing-image elastic bands, in r²SCAN at 420 eV, in 128 sites with one mean-value k-point. The search then went on from its low forms and hops in 250 sites with the Γ point. In all it took 88 relaxations and 45 bands in r²SCAN. r²SCAN's barrier is from single points on the deciding structures, at 520 eV with one mean-value k-point. Those runs were made earlier, and aren't among the times below.", "known_error": "It missed 5 measured barriers in oxides by 0.42 eV on average (at worst 1.16 too low).", "barrier_eV": 0.28}, {"method": "HSE06", "program": "dft", "how": "r²SCAN's value, plus the change from r²SCAN to HSE06 in self-consistent single points, in 128 sites at 520 eV with one mean-value k-point.", "known_error": "It missed 5 measured barriers in oxides by 0.44 eV on average (at worst 1.17 too low).", "barrier_eV": 0.29}, {"method": "RPA+ on r²SCAN's orbitals", "program": "dft", "how": "r²SCAN's value, plus the change from r²SCAN to exact exchange with random-phase correlation and a local short-range correction, evaluated once on r²SCAN's orbitals. That is for the whole cell of 128 sites at 500 eV, without the cores' correlation, at the one k-point (½, ½, 0).", "known_error": "It missed 5 measured barriers in oxides by 0.47 eV on average (at worst 1.16 too low). Another k-point moved its change by up to 0.24 eV in a test with a small gap, and by 0.03 or less in four others.", "barrier_eV": 0.31, "each_run_with_its_scf": ["55.4 minutes on 60 vCPUs, with 52 GiB", "71.0 minutes on 60 vCPUs, with 52 GiB"]}, {"method": "RPA+ on HSE06's orbitals", "program": "dft", "how": "HSE06's value, plus the change from HSE06 to exact exchange with random-phase correlation and a local short-range correction, evaluated once on HSE06's orbitals. That is for the whole cell of 128 sites at 500 eV, without the cores' correlation, at the one k-point (½, ½, 0).", "known_error": "It missed 5 measured barriers in oxides by 0.47 eV on average (at worst 1.16 too low). Other k-points moved its change by up to 0.05 eV in five hops in Si and Ge.", "barrier_eV": 0.31, "each_run_with_its_scf": ["116.4 minutes on 60 vCPUs, with 66 GiB", "70.1 minutes on 60 vCPUs, with 66 GiB"]}, {"method": "CCSD(T) embedded in RPA+", "program": "dft", "how": "The value in RPA+ on HSE06's orbitals, plus the change when coupled cluster with singles, doubles and perturbative triples replaces it for 32 electrons on and around 1 Co and 2 O, in the same cell and at the same k-point. It keeps about 8 to 11 virtual natural orbitals for each occupied one, with an MP2 correction for more. The rest of the crystal stays in RPA+.", "known_error": "It missed 5 measured barriers in oxides by 0.46 eV on average (at worst 1.13 too low). A larger region or more virtual orbitals moved it by up to 0.03 eV in five simple closed-shell hops.", "doubts": ["Some of these results are doubtful; see the notes after them."], "barrier_eV": 0.31, "each_run_with_its_scf_and_rpa": ["139.5 minutes on 60 vCPUs, with 66 GiB", "180.6 minutes on 60 vCPUs, with 66 GiB"], "notes_on_the_results": {"doubts": ["The program warned of embedding_open_shell_cut, as given below."]}}], "warnings_in_those_runs": {"correlation_precision": "With these settings, the correlated method runs partly below double precision.", "embedding_open_shell_cut": "Energy differences, such as spin gaps, can be wrong by several tenths of an eV."}, "structures": {"about": "r²SCAN's places in the smaller cell, in Å, of the atoms near the change, at the minimum and then at the saddle, where like atoms are paired by nearness. The saddle needn't lie beside the minimum, so the arrows needn't show a single hop, and an atom's periodic image may be nearer to the guest than the place that is shown. A star marks CCSD(T)'s region.", "unit_cell_ang": [[4.204, 0.0, 0.0], [0.0, 4.204, 0.0], [0.0, 0.0, 4.204]], "supercell_ang": [[0.0, 8.409, 8.409], [8.409, 0.0, 8.409], [8.409, 8.409, 0.0]], "atoms": ["Co* 0.00 0.00 0.00 → 0.29 -0.29 -0.75", "O* -1.00 1.01 -0.99 → -0.97 0.98 -0.75", "O* 1.37 -1.37 -0.72 → 1.56 -1.56 -0.75", "O -0.73 -1.37 1.38 → -0.76 -1.34 1.22", "O 1.37 0.74 1.38 → 1.41 0.83 1.34", "Mg -0.97 -1.68 -0.96 → -1.19 -1.77 -0.82", "Mg 1.68 0.97 -0.96 → 1.77 1.19 -0.68", "Mg -0.96 0.97 1.68 → -0.79 0.81 1.35", "Mg 1.42 -1.42 1.43 → 1.39 -1.37 1.35", "O 1.37 0.78 -2.89 → 1.34 0.76 -2.72", "Mg 1.34 -1.34 -2.85 → 1.38 -1.39 -2.86", "Mg -0.78 0.78 -2.92 → -0.81 0.79 -2.86", "O -0.78 -1.37 -2.89 → -0.83 -1.41 -2.84", "Mg -2.94 0.79 -0.78 → -2.95 0.79 -0.75", "Mg -0.78 2.94 -0.78 → -0.79 2.95 -0.75", "O -2.90 -1.37 -0.77 → -3.01 -1.37 -0.76", "O 1.37 2.90 -0.77 → 1.37 3.01 -0.74"]}, "run_times": ["r²SCAN single point, in the DFT code, 2 runs (129 atoms): 28 to 38 s each on 16 vCPUs (AMD EPYC).", "HSE06 single point, in the DFT code, 2 runs (129 atoms): 170 to 360 s each on 16 vCPUs (AMD EPYC, Intel Xeon).", "RPA+ single point on r²SCAN's orbitals, in the DFT code, 2 runs (129 atoms): 3,323 to 4,264 s each on 60 vCPUs (Intel Xeon).", "RPA+ single point on HSE06's orbitals, in the DFT code, 2 runs (129 atoms): 4,207 to 6,983 s each on 60 vCPUs (Intel Xeon).", "CCSD(T) within RPA+ single point on HSE06's orbitals, in the DFT code, 2 runs (129 atoms): 8,369 to 10,835 s each on 60 vCPUs (Intel Xeon)."]}